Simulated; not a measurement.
{"material": "amorphous Al₀.₈Nb₀.₂O₁.₇ on GaN", "family": "amorphous insulators on GaN and silicon carbide", "design": {"channel": "GaN", "host": "Al", "guest": "Nb", "share": 0.2, "nitrogen": 0}, "what": "one periodic stack of amorphous Al₀.₈Nb₀.₂O₁.₇ and GaN(0001), with two interfaces", "formula": "Al37Ga120Nb9H18N120O87", "method": "Quenched from the melt with the learned potential PET-MAD, and partly relaxed in r²SCAN with the channel's inner planes held. The barriers use this stack's line-up, HSE06 edges for the channel, and dielectric-dependent PBE0 edges for the vibrating glass. The channel is two mirrored halves, whose backs are capped with hydrogen and face each other across a gap.", "check_against_measurements": {"summary": "Barriers for holes were compared with 18 photoemission values from three groups, mostly of simple oxides on GaN. A change of insulator within one group's values was 0.63 eV off, against 1.03 eV for predicting no change, but among the metal oxides alone it was hardly better than predicting no change. Barriers for electrons failed the same check (1.6 eV off, no better than no change), and oxynitrides, the interface's own dipole and the other properties are unchecked.", "properties": {"barrier for holes": {"bar": "missed, with an error in a change of 0.63 eV, where 0.5 was allowed and predicting no change gives 1.03", "least_change_taken_as_resolved": "0.65 eV"}}, "failed": {"barrier for electrons": "an error in a change of 1.63 eV, against a bar of 0.50 and 1.60 for predicting no change"}}, "known_limit": "Against 12 measured cases on GaN and SiC, ten of this method's conduction edges were within about 0.8 eV, as often high as low. MgO's was about 3 eV too low, and that of an oxide of Al and Ti 1.5 eV too high. So a change in the barrier for electrons between insulators was no better than predicting none.", "caveats": ["By our own rule, a cell is partly crystallised if its cations' strongest Bragg peak is over half a perfect crystal's. Glassy ones have 0.15 to 0.4 of it, and some lie between.", "The hybrid's gaps of these glasses can miss those of real films by about 2 eV either way. Silica's is 9.9 eV against a measured 8.9 (Afanas'ev and Stesmans, 2000), and MgO's barriers on GaN are 2.3 eV for holes and 0.1 for electrons, against a measured 1.2 and 2.8 (Supardan and colleagues, 2019)."], "against_photoemission": "This very pair wasn't compared. In the check's Al₂O₃ on GaN, the insulator's conduction edge over the channel's valence edge is 0.13 eV above the median of 3 series of measurements (whose values span 0.8 eV), and the barrier for holes is within 0.1 eV of the median of 2 series of measurements (whose values span 0.8 eV). This design may miss by another amount.", "quench_ps": 13.8, "partly_crystallised": false, "strongest_bragg_peak_of_the_cations": 0.313, "barriers_ev": {"electrons": 1.913, "holes": 1.596}, "r2scan_gap_at_one_k_point_ev": 2.112, "largest_force_left_ev_angstrom": 0.102, "structure_from_learned_potential": {"lattice_angstrom": [[9.567, 5.524, 0.0], [-9.567, 5.524, 0.0], [0.0, 0.0, 45.79]], "sites_fractional": [["Ga", 0.9903, 0.4888, 0.6103], ["Ga", 0.164, 0.8294, 0.6131], ["Ga", 0.9937, 0.9948, 0.6117], ["Ga", 0.1591, 0.3313, 0.6131], ["Ga", 0.3328, 0.6674, 0.6143], ["Ga", 0.3343, 0.1633, 0.611], ["Ga", 0.4903, 0.491, 0.6179], ["Ga", 0.6648, 0.8322, 0.6115], ["Ga", 0.5003, 1.0, 0.6136], ["Ga", 0.6658, 0.3376, 0.613], ["Ga", 0.8337, 0.6622, 0.6135], ["Ga", 0.8317, 0.1609, 0.608], ["N", 0.1615, 0.6602, 0.6001], ["N", 0.3317, 0.9942, 0.5986], ["N", 0.1644, 0.1644, 0.6005], ["N", 0.3309, 0.4975, 0.6008], ["N", 0.4986, 0.8337, 0.5982], ["N", 0.4972, 0.3353, 0.5987], ["N", 0.6604, 0.6585, 0.6022], ["N", 0.8297, 0.9913, 0.5958], ["N", 0.6645, 0.1682, 0.5992], ["N", 0.8297, 0.499, 0.5973], ["N", 0.9982, 0.8301, 0.5984], ["N", 0.9995, 0.3293, 0.5959], ["Ga", 0.1665, 0.6661, 0.5567], ["Ga", 0.3333, 0.9987, 0.5561], ["Ga", 0.1662, 0.1666, 0.5565], ["Ga", 0.334, 0.5, 0.5573], ["Ga", 0.4998, 0.8337, 0.5561], ["Ga", 0.5003, 0.335, 0.5564], ["Ga", 0.6654, 0.6645, 0.5575], ["Ga", 0.8329, 0.9981, 0.5546], ["Ga", 0.6654, 0.167, 0.5561], ["Ga", 0.8326, 0.5, 0.5555], ["Ga", 0.9997, 0.8325, 0.5561], ["Ga", 0.0009, 0.3334, 0.5546], ["N", 0.0, 0.5, 0.542], ["N", 0.1667, 0.8333, 0.542], ["N", 0.0, 0.0, 0.542], ["N", 0.1667, 0.3333, 0.542], ["N", 0.3333, 0.6667, 0.542], ["N", 0.3333, 0.1667, 0.542], ["N", 0.5, 0.5, 0.542], ["N", 0.6667, 0.8333, 0.542], ["N", 0.5, 0.0, 0.542], ["N", 0.6667, 0.3333, 0.542], ["N", 0.8333, 0.6667, 0.542], ["N", 0.8333, 0.1667, 0.542], ["Ga", 0.0, 0.5, 0.4993], ["Ga", 0.1667, 0.8333, 0.4993], ["Ga", 0.0, 0.0, 0.4993], ["Ga", 0.1667, 0.3333, 0.4993], ["Ga", 0.3333, 0.6667, 0.4993], ["Ga", 0.3333, 0.1667, 0.4993], ["Ga", 0.5, 0.5, 0.4993], ["Ga", 0.6667, 0.8333, 0.4993], ["Ga", 0.5, 0.0, 0.4993], ["Ga", 0.6667, 0.3333, 0.4993], ["Ga", 0.8333, 0.6667, 0.4993], ["Ga", 0.8333, 0.1667, 0.4993], ["N", 0.1667, 0.6667, 0.4853], ["N", 0.3333, 1.0, 0.4853], ["N", 0.1667, 0.1667, 0.4853], ["N", 0.3333, 0.5, 0.4853], ["N", 0.5, 0.8333, 0.4853], ["N", 0.5, 0.3333, 0.4853], ["N", 0.6667, 0.6667, 0.4853], ["N", 0.8333, 1.0, 0.4853], ["N", 0.6667, 0.1667, 0.4853], ["N", 0.8333, 0.5, 0.4853], ["N", 0.0, 0.8333, 0.4853], ["N", 1.0, 0.3333, 0.4853], ["Ga", 0.1667, 0.6667, 0.4426], ["Ga", 0.3333, 1.0, 0.4426], ["Ga", 0.1667, 0.1667, 0.4426], ["Ga", 0.3333, 0.5, 0.4426], ["Ga", 0.5, 0.8333, 0.4426], ["Ga", 0.5, 0.3333, 0.4426], ["Ga", 0.6667, 0.6667, 0.4426], ["Ga", 0.8333, 1.0, 0.4426], ["Ga", 0.6667, 0.1667, 0.4426], ["Ga", 0.8333, 0.5, 0.4426], ["Ga", 0.0, 0.8333, 0.4426], ["Ga", 1.0, 0.3333, 0.4426], ["N", 0.0, 0.5, 0.4286], ["N", 0.1667, 0.8333, 0.4286], ["N", 0.0, 0.0, 0.4286], ["N", 0.1667, 0.3333, 0.4286], ["N", 0.3333, 0.6667, 0.4286], ["N", 0.3333, 0.1667, 0.4286], ["N", 0.5, 0.5, 0.4286], ["N", 0.6667, 0.8333, 0.4286], ["N", 0.5, 0.0, 0.4286], ["N", 0.6667, 0.3333, 0.4286], ["N", 0.8333, 0.6667, 0.4286], ["N", 0.8333, 0.1667, 0.4286], ["Ga", 0.0, 0.5, 0.3859], ["Ga", 0.1667, 0.8333, 0.3859], ["Ga", 0.0, 0.0, 0.3859], ["Ga", 0.1667, 0.3333, 0.3859], ["Ga", 0.3333, 0.6667, 0.3859], ["Ga", 0.3333, 0.1667, 0.3859], ["Ga", 0.5, 0.5, 0.3859], ["Ga", 0.6667, 0.8333, 0.3859], ["Ga", 0.5, 0.0, 0.3859], ["Ga", 0.6667, 0.3333, 0.3859], ["Ga", 0.8333, 0.6667, 0.3859], ["Ga", 0.8333, 0.1667, 0.3859], ["N", 0.1667, 0.6667, 0.3719], ["N", 0.3333, 1.0, 0.3719], ["N", 0.1667, 0.1667, 0.3719], ["N", 0.3333, 0.5, 0.3719], ["N", 0.5, 0.8333, 0.3719], ["N", 0.5, 0.3333, 0.3719], ["N", 0.6667, 0.6667, 0.3719], ["N", 0.8333, 1.0, 0.3719], ["N", 0.6667, 0.1667, 0.3719], ["N", 0.8333, 0.5, 0.3719], ["N", 0.0, 0.8333, 0.3719], ["N", 1.0, 0.3333, 0.3719], ["H", 0.3333, 1.0, 0.3496], ["H", 0.1667, 0.1667, 0.3496], ["H", 0.3333, 0.5, 0.3496], ["H", 0.5, 0.8333, 0.3496], ["H", 0.6667, 0.6667, 0.3496], ["H", 0.6667, 0.1667, 0.3496], ["H", 0.8333, 0.5, 0.3496], ["H", 0.0, 0.8333, 0.3496], ["H", 1.0, 0.3333, 0.3496], ["Ga", 0.003, 0.5023, 1.0], ["Ga", 0.1625, 0.8295, 0.9989], ["Ga", 0.0001, 0.9987, 0.9999], ["Ga", 0.1687, 0.3353, 0.0015], ["Ga", 0.3352, 0.6665, 0.9953], ["Ga", 0.334, 0.1725, 0.0015], ["Ga", 0.4994, 0.5041, 0.0042], ["Ga", 0.671, 0.8414, 0.9984], ["Ga", 0.5059, 0.0117, 0.9974], ["Ga", 0.6695, 0.3396, 0.0004], ["Ga", 0.8322, 0.6719, 0.0029], ["Ga", 0.8378, 0.1729, 0.0012], ["N", 0.1719, 0.6689, 0.0127], ["N", 0.3329, 0.0011, 0.0117], ["N", 0.1647, 0.1663, 0.0146], ["N", 0.3314, 0.5049, 0.0147], ["N", 0.5001, 0.8384, 0.0105], ["N", 0.5006, 0.3347, 0.0156], ["N", 0.6644, 0.6745, 0.0158], ["N", 0.8366, 0.0041, 0.0141], ["N", 0.6701, 0.173, 0.0144], ["N", 0.8376, 0.5049, 0.0141], ["N", 0.0024, 0.8351, 0.0152], ["N", 0.0038, 0.3385, 0.0149], ["Ga", 0.1682, 0.667, 0.0558], ["Ga", 0.3335, 0.9996, 0.0557], ["Ga", 0.1659, 0.1663, 0.057], ["Ga", 0.3325, 0.5015, 0.0569], ["Ga", 0.4997, 0.8335, 0.0549], ["Ga", 0.5003, 0.333, 0.0575], ["Ga", 0.6665, 0.6686, 0.0575], ["Ga", 0.8337, 0.0, 0.0566], ["Ga", 0.6668, 0.1672, 0.0566], ["Ga", 0.8341, 0.5003, 0.0568], ["Ga", 0.001, 0.834, 0.0571], ["Ga", 0.0005, 0.3341, 0.057], ["N", 0.0, 0.5, 0.0707], ["N", 0.1667, 0.8333, 0.0707], ["N", 0.0, 0.0, 0.0707], ["N", 0.1667, 0.3333, 0.0707], ["N", 0.3333, 0.6667, 0.0707], ["N", 0.3333, 0.1667, 0.0707], ["N", 0.5, 0.5, 0.0707], ["N", 0.6667, 0.8333, 0.0707], ["N", 0.5, 0.0, 0.0707], ["N", 0.6667, 0.3333, 0.0707], ["N", 0.8333, 0.6667, 0.0707], ["N", 0.8333, 0.1667, 0.0707], ["Ga", 0.0, 0.5, 0.1134], ["Ga", 0.1667, 0.8333, 0.1134], ["Ga", 0.0, 0.0, 0.1134], ["Ga", 0.1667, 0.3333, 0.1134], ["Ga", 0.3333, 0.6667, 0.1134], ["Ga", 0.3333, 0.1667, 0.1134], ["Ga", 0.5, 0.5, 0.1134], ["Ga", 0.6667, 0.8333, 0.1134], ["Ga", 0.5, 0.0, 0.1134], ["Ga", 0.6667, 0.3333, 0.1134], ["Ga", 0.8333, 0.6667, 0.1134], ["Ga", 0.8333, 0.1667, 0.1134], ["N", 0.1667, 0.6667, 0.1274], ["N", 0.3333, 1.0, 0.1274], ["N", 0.1667, 0.1667, 0.1274], ["N", 0.3333, 0.5, 0.1274], ["N", 0.5, 0.8333, 0.1274], ["N", 0.5, 0.3333, 0.1274], ["N", 0.6667, 0.6667, 0.1274], ["N", 0.8333, 1.0, 0.1274], ["N", 0.6667, 0.1667, 0.1274], ["N", 0.8333, 0.5, 0.1274], ["N", 0.0, 0.8333, 0.1274], ["N", 1.0, 0.3333, 0.1274], ["Ga", 0.1667, 0.6667, 0.1702], ["Ga", 0.3333, 1.0, 0.1702], ["Ga", 0.1667, 0.1667, 0.1702], ["Ga", 0.3333, 0.5, 0.1702], ["Ga", 0.5, 0.8333, 0.1702], ["Ga", 0.5, 0.3333, 0.1702], ["Ga", 0.6667, 0.6667, 0.1702], ["Ga", 0.8333, 1.0, 0.1702], ["Ga", 0.6667, 0.1667, 0.1702], ["Ga", 0.8333, 0.5, 0.1702], ["Ga", 0.0, 0.8333, 0.1702], ["Ga", 1.0, 0.3333, 0.1702], ["N", 0.0, 0.5, 0.1841], ["N", 0.1667, 0.8333, 0.1841], ["N", 0.0, 0.0, 0.1841], ["N", 0.1667, 0.3333, 0.1841], ["N", 0.3333, 0.6667, 0.1841], ["N", 0.3333, 0.1667, 0.1841], ["N", 0.5, 0.5, 0.1841], ["N", 0.6667, 0.8333, 0.1841], ["N", 0.5, 0.0, 0.1841], ["N", 0.6667, 0.3333, 0.1841], ["N", 0.8333, 0.6667, 0.1841], ["N", 0.8333, 0.1667, 0.1841], ["Ga", 0.0, 0.5, 0.2269], ["Ga", 0.1667, 0.8333, 0.2269], ["Ga", 0.0, 0.0, 0.2269], ["Ga", 0.1667, 0.3333, 0.2269], ["Ga", 0.3333, 0.6667, 0.2269], ["Ga", 0.3333, 0.1667, 0.2269], ["Ga", 0.5, 0.5, 0.2269], ["Ga", 0.6667, 0.8333, 0.2269], ["Ga", 0.5, 0.0, 0.2269], ["Ga", 0.6667, 0.3333, 0.2269], ["Ga", 0.8333, 0.6667, 0.2269], ["Ga", 0.8333, 0.1667, 0.2269], ["N", 0.1667, 0.6667, 0.2409], ["N", 0.3333, 1.0, 0.2409], ["N", 0.1667, 0.1667, 0.2409], ["N", 0.3333, 0.5, 0.2409], ["N", 0.5, 0.8333, 0.2409], ["N", 0.5, 0.3333, 0.2409], ["N", 0.6667, 0.6667, 0.2409], ["N", 0.8333, 1.0, 0.2409], ["N", 0.6667, 0.1667, 0.2409], ["N", 0.8333, 0.5, 0.2409], ["N", 0.0, 0.8333, 0.2409], ["N", 1.0, 0.3333, 0.2409], ["H", 0.3333, 1.0, 0.2631], ["H", 0.1667, 0.1667, 0.2631], ["H", 0.3333, 0.5, 0.2631], ["H", 0.5, 0.8333, 0.2631], ["H", 0.6667, 0.6667, 0.2631], ["H", 0.6667, 0.1667, 0.2631], ["H", 0.8333, 0.5, 0.2631], ["H", 0.0, 0.8333, 0.2631], ["H", 1.0, 0.3333, 0.2631], ["Al", 0.9867, 0.8267, 0.6687], ["Al", 0.1378, 0.5541, 0.7071], ["O", 0.5337, 0.5846, 0.716], ["O", 0.2374, 0.6517, 0.7941], ["O", 0.659, 0.373, 0.9614], ["O", 0.1016, 0.5189, 0.7465], ["O", 0.8719, 0.1383, 0.645], ["O", 0.8951, 0.8661, 0.9044], ["O", 0.138, 0.3477, 0.6539], ["O", 0.6767, 0.6625, 0.9199], ["O", 0.6878, 0.1657, 0.8042], ["O", 0.3165, 0.1849, 0.9605], ["O", 0.7058, 0.2203, 0.917], ["O", 0.5855, 0.0502, 0.7355], ["O", 0.28, 0.2236, 0.8021], ["O", 0.853, 0.099, 0.9102], ["O", 0.1322, 0.8829, 0.9055], ["O", 0.6487, 0.99, 0.8515], ["Al", 0.3468, 0.3544, 0.9436], ["Nb", 0.6801, 0.7913, 0.7269], ["Al", 0.0174, 0.3345, 0.9458], ["O", 0.7587, 0.9636, 0.7518], ["Al", 0.8283, 0.0583, 0.8422], ["O", 0.9981, 0.7775, 0.8635], ["Al", 0.1385, 0.5295, 0.8208], ["O", 0.6679, 0.8644, 0.6516], ["O", 0.7385, 0.5257, 0.7005], ["O", 0.0358, 0.6348, 0.6913], ["O", 0.3215, 0.4364, 0.9134], ["O", 0.2771, 0.7431, 0.7081], ["Al", 0.8289, 0.2977, 0.8227], ["O", 0.1507, 0.8456, 0.6528], ["Al", 0.4812, 0.851, 0.87], ["O", 0.3391, 0.4168, 0.7647], ["Nb", 0.3797, 0.4387, 0.8123], ["Al", 0.3819, 0.5472, 0.7365], ["Al", 0.8939, 0.7499, 0.7714], ["O", 0.5356, 0.9289, 0.7873], ["O", 0.8919, 0.2429, 0.8524], ["Al", 0.9994, 0.3489, 0.7633], ["O", 0.6582, 0.3667, 0.6528], ["O", 0.0216, 0.4968, 0.9589], ["O", 0.9769, 0.3947, 0.6983], ["Al", 0.4294, 0.7497, 0.796], ["O", 0.2218, 0.0629, 0.8605], ["O", 0.1876, 0.934, 0.803], ["O", 0.4266, 0.8112, 0.8324], ["Al", 0.272, 0.376, 0.6788], ["O", 0.3986, 0.6795, 0.886], ["O", 0.3348, 0.6551, 0.9538], ["Al", 0.9721, 0.2205, 0.8848], ["O", 0.0724, 0.6077, 0.8454], ["O", 0.1722, 0.3361, 0.961], ["O", 0.9922, 0.9328, 0.7689], ["O", 0.3605, 0.7037, 0.6529], ["Al", 0.6789, 0.0714, 0.7701], ["O", 0.9214, 0.4081, 0.6466], ["Al", 0.8311, 0.989, 0.6691], ["O", 0.7916, 0.6779, 0.9648], ["O", 0.487, 0.2949, 0.7027], ["Al", 0.538, 0.0058, 0.8222], ["O", 0.3492, 0.0155, 0.6977], ["Al", 0.6428, 0.5265, 0.9453], ["Al", 0.2011, 0.8293, 0.6893], ["Al", 0.92, 0.0394, 0.7725], ["O", 0.4487, 0.4611, 0.661], ["O", 0.5665, 0.9259, 0.906], ["O", 0.7103, 0.8915, 0.9578], ["Al", 0.4316, 0.8671, 0.7317], ["O", 0.8549, 0.6737, 0.8066], ["O", 0.4846, 0.6238, 0.8038], ["Al", 0.5102, 0.8438, 0.6669], ["O", 0.2605, 0.4863, 0.7068], ["O", 0.2393, 0.0967, 0.7469], ["O", 0.7143, 0.2617, 0.6926], ["O", 0.8697, 0.6571, 0.6533], ["Al", 0.039, 0.644, 0.9368], ["O", 0.388, 0.1701, 0.6491], ["Al", 0.8159, 0.6826, 0.8974], ["Nb", 0.6948, 0.0422, 0.9318], ["Nb", 0.175, 0.007, 0.9365], ["O", 0.9841, 0.401, 0.8008], ["O", 0.8601, 0.1201, 0.6961], ["O", 0.9589, 0.9547, 0.6518], ["Nb", 0.5111, 0.1785, 0.6769], ["O", 0.5116, 0.3749, 0.9229], ["O", 0.9987, 0.9612, 0.9599], ["Al", 0.2782, 0.0802, 0.8229], ["O", 0.5181, 0.0059, 0.6554], ["Al", 0.2286, 0.079, 0.708], ["O", 0.8641, 0.1982, 0.9618], ["O", 0.9724, 0.0746, 0.8639], ["Al", 0.9591, 0.2821, 0.6686], ["O", 0.5507, 0.0706, 0.9585], ["O", 0.1513, 0.6529, 0.9074], ["O", 0.3716, 0.0764, 0.9164], ["Al", 0.384, 0.0741, 0.8739], ["O", 0.8274, 0.2324, 0.7524], ["O", 0.4925, 0.4061, 0.8369], ["Al", 0.1682, 0.6884, 0.7628], ["O", 0.2152, 0.2172, 0.6956], ["O", 0.1371, 0.1143, 0.9125], ["O", 0.0587, 0.2189, 0.7641], ["Al", 0.1595, 0.7715, 0.8797], ["Al", 0.5631, 0.473, 0.6917], ["O", 0.0886, 0.9, 0.7016], ["O", 0.2319, 0.4438, 0.8306], ["Al", 0.6165, 0.3865, 0.8574], ["Al", 0.1683, 0.9273, 0.7658], ["O", 0.035, 0.7303, 0.7615], ["Nb", 0.5506, 0.2265, 0.9287], ["O", 0.5513, 0.847, 0.7044], ["O", 0.1333, 0.8069, 0.9586], ["O", 0.8886, 0.6037, 0.9182], ["Nb", 0.2857, 0.5796, 0.9156], ["O", 0.7394, 0.7046, 0.7536], ["O", 0.7697, 0.4084, 0.8367], ["O", 0.8528, 0.0474, 0.8057], ["O", 0.4355, 0.7157, 0.7525], ["O", 0.2932, 0.8671, 0.7544], ["Al", 0.2272, 0.2308, 0.7652], ["Al", 0.0525, 0.9846, 0.8816], ["Nb", 0.8999, 0.6178, 0.8395], ["O", 0.4402, 0.0899, 0.834], ["O", 0.5408, 0.2423, 0.8805], ["O", 0.8068, 0.848, 0.6978], ["O", 0.7397, 0.5702, 0.8666], ["O", 0.0611, 0.3672, 0.9083], ["Al", 0.8141, 0.8233, 0.9408], ["Al", 0.7529, 0.1625, 0.7172], ["O", 0.3396, 0.8926, 0.8751], ["Nb", 0.8507, 0.4759, 0.6798], ["O", 0.4844, 0.4936, 0.9648]]}, "structure_after_r2scan": {"lattice_angstrom": [[9.567, 5.524, 0.0], [-9.567, 5.524, 0.0], [0.0, 0.0, 45.79]], "sites_fractional": [["Ga", 0.9912, 0.4875, 0.6103], ["Ga", 0.1645, 0.8283, 0.613], ["Ga", 0.9941, 0.9932, 0.6117], ["Ga", 0.1599, 0.3301, 0.6129], ["Ga", 0.333, 0.6661, 0.614], ["Ga", 0.3354, 0.1621, 0.6109], ["Ga", 0.4911, 0.49, 0.6174], ["Ga", 0.6652, 0.831, 0.6112], ["Ga", 0.5004, 0.9981, 0.6135], ["Ga", 0.666, 0.3359, 0.6129], ["Ga", 0.8344, 0.6606, 0.6134], ["Ga", 0.8319, 0.1596, 0.6082], ["N", 0.1618, 0.6591, 0.5999], ["N", 0.3323, 0.9929, 0.5985], ["N", 0.1652, 0.163, 0.6005], ["N", 0.3314, 0.4963, 0.6006], ["N", 0.4991, 0.8326, 0.5981], ["N", 0.4983, 0.3344, 0.5986], ["N", 0.6614, 0.6577, 0.6019], ["N", 0.8306, 0.9905, 0.5958], ["N", 0.6646, 0.1666, 0.5992], ["N", 0.8303, 0.4973, 0.5973], ["N", 0.9986, 0.8288, 0.5983], ["N", 0.9996, 0.3276, 0.596], ["Ga", 0.1665, 0.666, 0.5567], ["Ga", 0.3334, 0.9985, 0.556], ["Ga", 0.1662, 0.1664, 0.5566], ["Ga", 0.334, 0.4999, 0.5572], ["Ga", 0.4999, 0.8338, 0.556], ["Ga", 0.5005, 0.335, 0.5563], ["Ga", 0.6655, 0.6644, 0.5574], ["Ga", 0.8331, 0.9981, 0.5546], ["Ga", 0.6654, 0.1668, 0.5562], ["Ga", 0.8326, 0.4999, 0.5556], ["Ga", 0.9997, 0.8324, 0.5561], ["Ga", 0.0009, 0.3332, 0.5546], ["N", 0.0, 0.5, 0.542], ["N", 0.1667, 0.8333, 0.542], ["N", 0.0, 0.0, 0.542], ["N", 0.1667, 0.3333, 0.542], ["N", 0.3333, 0.6667, 0.542], ["N", 0.3333, 0.1667, 0.542], ["N", 0.5, 0.5, 0.542], ["N", 0.6667, 0.8333, 0.542], ["N", 0.5, 0.0, 0.542], ["N", 0.6667, 0.3333, 0.542], ["N", 0.8333, 0.6667, 0.542], ["N", 0.8333, 0.1667, 0.542], ["Ga", 0.0, 0.5, 0.4993], ["Ga", 0.1667, 0.8333, 0.4993], ["Ga", 0.0, 0.0, 0.4993], ["Ga", 0.1667, 0.3333, 0.4993], ["Ga", 0.3333, 0.6667, 0.4993], ["Ga", 0.3333, 0.1667, 0.4993], ["Ga", 0.5, 0.5, 0.4993], ["Ga", 0.6667, 0.8333, 0.4993], ["Ga", 0.5, 0.0, 0.4993], ["Ga", 0.6667, 0.3333, 0.4993], ["Ga", 0.8333, 0.6667, 0.4993], ["Ga", 0.8333, 0.1667, 0.4993], ["N", 0.1667, 0.6667, 0.4853], ["N", 0.3333, 1.0, 0.4853], ["N", 0.1667, 0.1667, 0.4853], ["N", 0.3333, 0.5, 0.4853], ["N", 0.5, 0.8333, 0.4853], ["N", 0.5, 0.3333, 0.4853], ["N", 0.6667, 0.6667, 0.4853], ["N", 0.8333, 1.0, 0.4853], ["N", 0.6667, 0.1667, 0.4853], ["N", 0.8333, 0.5, 0.4853], ["N", 0.0, 0.8333, 0.4853], ["N", 1.0, 0.3333, 0.4853], ["Ga", 0.1667, 0.6667, 0.4426], ["Ga", 0.3333, 1.0, 0.4426], ["Ga", 0.1667, 0.1667, 0.4426], ["Ga", 0.3333, 0.5, 0.4426], ["Ga", 0.5, 0.8333, 0.4426], ["Ga", 0.5, 0.3333, 0.4426], ["Ga", 0.6667, 0.6667, 0.4426], ["Ga", 0.8333, 1.0, 0.4426], ["Ga", 0.6667, 0.1667, 0.4426], ["Ga", 0.8333, 0.5, 0.4426], ["Ga", 0.0, 0.8333, 0.4426], ["Ga", 1.0, 0.3333, 0.4426], ["N", 0.0, 0.5, 0.4286], ["N", 0.1667, 0.8333, 0.4286], ["N", 0.0, 0.0, 0.4286], ["N", 0.1667, 0.3333, 0.4286], ["N", 0.3333, 0.6667, 0.4286], ["N", 0.3333, 0.1667, 0.4286], ["N", 0.5, 0.5, 0.4286], ["N", 0.6667, 0.8333, 0.4286], ["N", 0.5, 0.0, 0.4286], ["N", 0.6667, 0.3333, 0.4286], ["N", 0.8333, 0.6667, 0.4286], ["N", 0.8333, 0.1667, 0.4286], ["Ga", 0.0, 0.5, 0.3859], ["Ga", 0.1667, 0.8333, 0.3859], ["Ga", 0.0, 0.0, 0.3859], ["Ga", 0.1667, 0.3333, 0.3859], ["Ga", 0.3333, 0.6667, 0.3859], ["Ga", 0.3333, 0.1667, 0.3859], ["Ga", 0.5, 0.5, 0.3859], ["Ga", 0.6667, 0.8333, 0.3859], ["Ga", 0.5, 0.0, 0.3859], ["Ga", 0.6667, 0.3333, 0.3859], ["Ga", 0.8333, 0.6667, 0.3859], ["Ga", 0.8333, 0.1667, 0.3859], ["N", 0.1667, 0.6667, 0.3719], ["N", 0.3333, 1.0, 0.3719], ["N", 0.1667, 0.1667, 0.3719], ["N", 0.3333, 0.5, 0.3719], ["N", 0.5, 0.8333, 0.3719], ["N", 0.5, 0.3333, 0.3719], ["N", 0.6667, 0.6667, 0.3719], ["N", 0.8333, 1.0, 0.3719], ["N", 0.6667, 0.1667, 0.3719], ["N", 0.8333, 0.5, 0.3719], ["N", 0.0, 0.8333, 0.3719], ["N", 1.0, 0.3333, 0.3719], ["H", 0.3333, 1.0, 0.3496], ["H", 0.1667, 0.1667, 0.3496], ["H", 0.3333, 0.5, 0.3496], ["H", 0.5, 0.8333, 0.3496], ["H", 0.6667, 0.6667, 0.3496], ["H", 0.6667, 0.1667, 0.3496], ["H", 0.8333, 0.5, 0.3496], ["H", 0.0, 0.8333, 0.3496], ["H", 1.0, 0.3333, 0.3496], ["Ga", 0.0039, 0.5024, 0.0004], ["Ga", 0.1636, 0.8299, 0.9993], ["Ga", 0.0002, 0.999, 0.0], ["Ga", 0.1697, 0.3361, 0.0014], ["Ga", 0.336, 0.6667, 0.9955], ["Ga", 0.3358, 0.1742, 0.0022], ["Ga", 0.5007, 0.5056, 0.004], ["Ga", 0.6723, 0.8415, 0.9981], ["Ga", 0.5073, 0.012, 0.9974], ["Ga", 0.6705, 0.3406, 0.0005], ["Ga", 0.8329, 0.6728, 0.0029], ["Ga", 0.8389, 0.1735, 0.0015], ["N", 0.1729, 0.6693, 0.0129], ["N", 0.3344, 0.0022, 0.0118], ["N", 0.1653, 0.1668, 0.0146], ["N", 0.3325, 0.5054, 0.0147], ["N", 0.5015, 0.8389, 0.0104], ["N", 0.5024, 0.3366, 0.0157], ["N", 0.6654, 0.6754, 0.0158], ["N", 0.837, 0.0042, 0.0141], ["N", 0.671, 0.1738, 0.0143], ["N", 0.8388, 0.506, 0.0141], ["N", 0.0033, 0.8359, 0.0153], ["N", 0.005, 0.339, 0.0151], ["Ga", 0.1683, 0.667, 0.0559], ["Ga", 0.3337, 0.9997, 0.0558], ["Ga", 0.1657, 0.1663, 0.057], ["Ga", 0.3325, 0.5015, 0.0569], ["Ga", 0.4999, 0.8335, 0.0549], ["Ga", 0.5006, 0.3335, 0.0576], ["Ga", 0.6665, 0.6687, 0.0575], ["Ga", 0.8337, 0.9999, 0.0566], ["Ga", 0.6669, 0.1674, 0.0566], ["Ga", 0.8343, 0.5005, 0.0568], ["Ga", 0.0009, 0.834, 0.0572], ["Ga", 0.0007, 0.3342, 0.0572], ["N", 0.0, 0.5, 0.0707], ["N", 0.1667, 0.8333, 0.0707], ["N", 0.0, 0.0, 0.0707], ["N", 0.1667, 0.3333, 0.0707], ["N", 0.3333, 0.6667, 0.0707], ["N", 0.3333, 0.1667, 0.0707], ["N", 0.5, 0.5, 0.0707], ["N", 0.6667, 0.8333, 0.0707], ["N", 0.5, 0.0, 0.0707], ["N", 0.6667, 0.3333, 0.0707], ["N", 0.8333, 0.6667, 0.0707], ["N", 0.8333, 0.1667, 0.0707], ["Ga", 0.0, 0.5, 0.1134], ["Ga", 0.1667, 0.8333, 0.1134], ["Ga", 0.0, 0.0, 0.1134], ["Ga", 0.1667, 0.3333, 0.1134], ["Ga", 0.3333, 0.6667, 0.1134], ["Ga", 0.3333, 0.1667, 0.1134], ["Ga", 0.5, 0.5, 0.1134], ["Ga", 0.6667, 0.8333, 0.1134], ["Ga", 0.5, 0.0, 0.1134], ["Ga", 0.6667, 0.3333, 0.1134], ["Ga", 0.8333, 0.6667, 0.1134], ["Ga", 0.8333, 0.1667, 0.1134], ["N", 0.1667, 0.6667, 0.1274], ["N", 0.3333, 1.0, 0.1274], ["N", 0.1667, 0.1667, 0.1274], ["N", 0.3333, 0.5, 0.1274], ["N", 0.5, 0.8333, 0.1274], ["N", 0.5, 0.3333, 0.1274], ["N", 0.6667, 0.6667, 0.1274], ["N", 0.8333, 1.0, 0.1274], ["N", 0.6667, 0.1667, 0.1274], ["N", 0.8333, 0.5, 0.1274], ["N", 0.0, 0.8333, 0.1274], ["N", 1.0, 0.3333, 0.1274], ["Ga", 0.1667, 0.6667, 0.1702], ["Ga", 0.3333, 1.0, 0.1702], ["Ga", 0.1667, 0.1667, 0.1702], ["Ga", 0.3333, 0.5, 0.1702], ["Ga", 0.5, 0.8333, 0.1702], ["Ga", 0.5, 0.3333, 0.1702], ["Ga", 0.6667, 0.6667, 0.1702], ["Ga", 0.8333, 1.0, 0.1702], ["Ga", 0.6667, 0.1667, 0.1702], ["Ga", 0.8333, 0.5, 0.1702], ["Ga", 0.0, 0.8333, 0.1702], ["Ga", 1.0, 0.3333, 0.1702], ["N", 0.0, 0.5, 0.1841], ["N", 0.1667, 0.8333, 0.1841], ["N", 0.0, 0.0, 0.1841], ["N", 0.1667, 0.3333, 0.1841], ["N", 0.3333, 0.6667, 0.1841], ["N", 0.3333, 0.1667, 0.1841], ["N", 0.5, 0.5, 0.1841], ["N", 0.6667, 0.8333, 0.1841], ["N", 0.5, 0.0, 0.1841], ["N", 0.6667, 0.3333, 0.1841], ["N", 0.8333, 0.6667, 0.1841], ["N", 0.8333, 0.1667, 0.1841], ["Ga", 0.0, 0.5, 0.2269], ["Ga", 0.1667, 0.8333, 0.2269], ["Ga", 0.0, 0.0, 0.2269], ["Ga", 0.1667, 0.3333, 0.2269], ["Ga", 0.3333, 0.6667, 0.2269], ["Ga", 0.3333, 0.1667, 0.2269], ["Ga", 0.5, 0.5, 0.2269], ["Ga", 0.6667, 0.8333, 0.2269], ["Ga", 0.5, 0.0, 0.2269], ["Ga", 0.6667, 0.3333, 0.2269], ["Ga", 0.8333, 0.6667, 0.2269], ["Ga", 0.8333, 0.1667, 0.2269], ["N", 0.1667, 0.6667, 0.2409], ["N", 0.3333, 1.0, 0.2409], ["N", 0.1667, 0.1667, 0.2409], ["N", 0.3333, 0.5, 0.2409], ["N", 0.5, 0.8333, 0.2409], ["N", 0.5, 0.3333, 0.2409], ["N", 0.6667, 0.6667, 0.2409], ["N", 0.8333, 1.0, 0.2409], ["N", 0.6667, 0.1667, 0.2409], ["N", 0.8333, 0.5, 0.2409], ["N", 0.0, 0.8333, 0.2409], ["N", 1.0, 0.3333, 0.2409], ["H", 0.3333, 1.0, 0.2631], ["H", 0.1667, 0.1667, 0.2631], ["H", 0.3333, 0.5, 0.2631], ["H", 0.5, 0.8333, 0.2631], ["H", 0.6667, 0.6667, 0.2631], ["H", 0.6667, 0.1667, 0.2631], ["H", 0.8333, 0.5, 0.2631], ["H", 0.0, 0.8333, 0.2631], ["H", 1.0, 0.3333, 0.2631], ["Al", 0.9854, 0.8217, 0.6687], ["Al", 0.1406, 0.5487, 0.7068], ["O", 0.536, 0.577, 0.7159], ["O", 0.2408, 0.6398, 0.7938], ["O", 0.6619, 0.3746, 0.9614], ["O", 0.1056, 0.5105, 0.7461], ["O", 0.8692, 0.1338, 0.6452], ["O", 0.9003, 0.8668, 0.9029], ["O", 0.1392, 0.3423, 0.6537], ["O", 0.6834, 0.6645, 0.9192], ["O", 0.6925, 0.1559, 0.8036], ["O", 0.3222, 0.1899, 0.9611], ["O", 0.7125, 0.2242, 0.9175], ["O", 0.5855, 0.0415, 0.7353], ["O", 0.2859, 0.2168, 0.8017], ["O", 0.8582, 0.1038, 0.9104], ["O", 0.1362, 0.8952, 0.9064], ["O", 0.6534, 0.9846, 0.8516], ["Al", 0.3517, 0.3577, 0.9434], ["Nb", 0.6807, 0.783, 0.7275], ["Al", 0.019, 0.3352, 0.946], ["O", 0.7607, 0.9554, 0.7526], ["Al", 0.834, 0.0564, 0.8428], ["O", 0.013, 0.7595, 0.8647], ["Al", 0.1358, 0.5063, 0.8181], ["O", 0.6672, 0.86, 0.6513], ["O", 0.7413, 0.52, 0.7004], ["O", 0.0383, 0.6287, 0.6909], ["O", 0.3233, 0.4355, 0.9131], ["O", 0.2789, 0.738, 0.7079], ["Al", 0.8313, 0.2935, 0.8216], ["O", 0.1499, 0.8412, 0.6527], ["Al", 0.4857, 0.8506, 0.8707], ["O", 0.3406, 0.4088, 0.7643], ["Nb", 0.3846, 0.4314, 0.8118], ["Al", 0.3838, 0.5395, 0.7364], ["Al", 0.8984, 0.7407, 0.7716], ["O", 0.5378, 0.9198, 0.7875], ["O", 0.8917, 0.2407, 0.8521], ["Al", 0.001, 0.3359, 0.7614], ["O", 0.6601, 0.3627, 0.6529], ["O", 0.0228, 0.4966, 0.9593], ["O", 0.9786, 0.3887, 0.6982], ["Al", 0.4315, 0.7427, 0.7973], ["O", 0.2277, 0.0632, 0.861], ["O", 0.1948, 0.9294, 0.8033], ["O", 0.4276, 0.8084, 0.8332], ["Al", 0.2738, 0.3701, 0.6785], ["O", 0.3989, 0.6795, 0.8868], ["O", 0.3331, 0.652, 0.9543], ["Al", 0.9739, 0.2263, 0.8849], ["O", 0.0507, 0.5634, 0.8414], ["O", 0.174, 0.3377, 0.9609], ["O", 0.996, 0.9234, 0.7689], ["O", 0.3605, 0.7, 0.6526], ["Al", 0.6794, 0.0622, 0.7696], ["O", 0.9238, 0.4053, 0.6465], ["Al", 0.8297, 0.9822, 0.6692], ["O", 0.7928, 0.6807, 0.965], ["O", 0.4898, 0.2912, 0.7025], ["Al", 0.5426, 0.0004, 0.8223], ["O", 0.348, 0.0106, 0.6972], ["Al", 0.6472, 0.529, 0.945], ["Al", 0.2002, 0.8223, 0.6892], ["Al", 0.9227, 0.0286, 0.7734], ["O", 0.4504, 0.4568, 0.6607], ["O", 0.5729, 0.9281, 0.9062], ["O", 0.7139, 0.8926, 0.9575], ["Al", 0.4338, 0.8577, 0.7319], ["O", 0.8636, 0.6684, 0.807], ["O", 0.488, 0.6179, 0.8037], ["Al", 0.5101, 0.8388, 0.6669], ["O", 0.2636, 0.4808, 0.7064], ["O", 0.2417, 0.0886, 0.7468], ["O", 0.7154, 0.2537, 0.6922], ["O", 0.8688, 0.6532, 0.6532], ["Al", 0.0408, 0.6437, 0.9378], ["O", 0.3918, 0.1663, 0.6486], ["Al", 0.8227, 0.6814, 0.897], ["Nb", 0.6993, 0.044, 0.9323], ["Nb", 0.1808, 0.0141, 0.9382], ["O", 0.9837, 0.381, 0.7983], ["O", 0.8627, 0.1138, 0.6962], ["O", 0.9583, 0.9503, 0.6516], ["Nb", 0.5114, 0.1728, 0.6769], ["O", 0.5158, 0.3772, 0.9226], ["O", 0.0003, 0.9627, 0.9598], ["Al", 0.2839, 0.0759, 0.8231], ["O", 0.5192, 0.0017, 0.6551], ["Al", 0.2264, 0.0711, 0.7081], ["O", 0.8669, 0.1988, 0.9622], ["O", 0.9823, 0.0843, 0.865], ["Al", 0.961, 0.2763, 0.6687], ["O", 0.5541, 0.0709, 0.9586], ["O", 0.1537, 0.6573, 0.9084], ["O", 0.3758, 0.0794, 0.9173], ["Al", 0.392, 0.0776, 0.8743], ["O", 0.8276, 0.2232, 0.7514], ["O", 0.4962, 0.401, 0.837], ["Al", 0.1717, 0.6796, 0.7629], ["O", 0.2168, 0.2103, 0.6949], ["O", 0.1436, 0.1221, 0.9141], ["O", 0.0598, 0.207, 0.7632], ["Al", 0.1713, 0.7873, 0.8836], ["Al", 0.5665, 0.4684, 0.6913], ["O", 0.0871, 0.8927, 0.7015], ["O", 0.2328, 0.4286, 0.8297], ["Al", 0.6217, 0.3836, 0.857], ["Al", 0.1725, 0.9197, 0.7663], ["O", 0.0398, 0.7221, 0.7613], ["Nb", 0.5565, 0.2295, 0.9288], ["O", 0.5537, 0.8413, 0.7041], ["O", 0.1367, 0.8096, 0.9588], ["O", 0.89, 0.6034, 0.9196], ["Nb", 0.285, 0.5773, 0.9161], ["O", 0.7462, 0.6977, 0.7529], ["O", 0.7638, 0.398, 0.8348], ["O", 0.8627, 0.036, 0.8071], ["O", 0.4418, 0.7089, 0.7518], ["O", 0.2969, 0.8585, 0.7548], ["Al", 0.2297, 0.2226, 0.7653], ["Al", 0.0623, 0.9989, 0.8832], ["Nb", 0.9056, 0.6056, 0.8396], ["O", 0.4464, 0.0876, 0.8344], ["O", 0.5472, 0.2426, 0.8812], ["O", 0.8039, 0.8402, 0.6974], ["O", 0.7468, 0.5634, 0.8671], ["O", 0.0641, 0.373, 0.9084], ["Al", 0.8179, 0.8241, 0.9401], ["Al", 0.7521, 0.1529, 0.7168], ["O", 0.3484, 0.8976, 0.8767], ["Nb", 0.8524, 0.4688, 0.68], ["O", 0.4885, 0.4965, 0.9646]]}, "definitions": "The barrier for holes is the channel's valence edge less the insulator's, and that for electrons is the insulator's conduction edge less the channel's. By our own rule, the glass's valence edge passes over one filled level for every 20 anions, which in oxides usually puts it 0.2 to 0.7 eV under the highest, and with nitrogen can put it further. Its conduction edge passes over up to as many empty levels that are spread over fewer than ten atoms.", "run_times": ["r²SCAN and HSE06 on the channel's crystal (4 atoms): 11 s on 16 vCPUs (Intel Xeon).", "melt, quench and vibrations of the glass with PET-MAD, 6 runs (119 atoms): 934 to 1,156 s each on 4 vCPUs (Intel Xeon).", "r²SCAN relaxation of the glass in the DFT code, 6 runs (119 atoms): 106 to 622 s each on 16 vCPUs (AMD EPYC, Intel Xeon).", "levels of the glass in the DFT code, once with HSE06 and twice with dielectric-dependent PBE0, 6 runs (119 atoms): 239 to 442 s each on 16 vCPUs (AMD EPYC, Intel Xeon).", "melt and quench of the insulator on the channel with PET-MAD, 10 runs (301 atoms): 897 to 3,770 s each on 16 vCPUs (AMD EPYC, Intel Xeon).", "r²SCAN relaxation of the stack in the DFT code, 10 runs (391 atoms): 380 to 1,003 s each on 16 vCPUs (AMD EPYC, Intel Xeon)."]}